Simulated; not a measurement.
{"formula": "CoRh2Ir", "space_group": "Cm", "property": "magnetic ground state among collinear orders", "method": {"name": "r²SCAN", "program": "dft", "known_error": "On metals of V to Ni other than oxides and halides in our tests, it told rightly whether a magnet has a net moment or is an antiferromagnet in 82 of 96, made strong magnets' net moments 14% too large on average, and gave moments to 13 of 22 that have no magnetic order. Its competing phases and elements may have used any of our builds. Put on one zero, their energies agreed within 0.13 meV per atom in nine of ten, but about one magnetic run in fifty ended in another state."}, "notes": ["The moments are spins alone, and a site's is that within a sphere whose radius is about 0.4 of its atom's shortest bond.", "A label such as Rh1 counts that element's sites, in the structure's order.", "The values with spin–orbit coupling rest on a further run, with no atom moved and the spins started along c. All the others leave it out.", "r²SCAN puts the magnetic metals Cr, Fe and Co too low in energy beside many of their compounds, so one that has been made can seem unstable, most of all where that element is among its competing phases.", "Plain r²SCAN's moments in the antiferromagnetic metals that we tested were about right where the measured ones are large, but 1 to 2 μB too high where those are about 2 μB or less. Plain r²SCAN also gives moments, small or large, to many metals that have no magnetic order."], "caution": "Some of these results are doubtful; see the notes after them.", "structure": {"cell": {"a": 8.777, "b": 2.672, "c": 4.608, "beta": 100.39}, "sites": [["Co", "2a", 0, 0, 0], ["Rh", "2a", 0.2514, 0, 0.7575], ["Rh", "2a", 0.4973, 0, 0.4962], ["Ir", "2a", 0.7467, 0, 0.25]], "relaxed_in": "r²SCAN", "starting_structure": "a calculated one from the Alexandria database"}, "values": {"magnetic_order": "antiferromagnetic", "kind_of_order_is_decided_in_this_method": true, "net_moment_μB_per_formula_unit": 0.0, "site_moments_μB": {"Co": [2.09, -2.09], "Rh1": [0.14, -0.14, 0.08, -0.08], "Rh2": [0.08, -0.08, 0.04, -0.04], "Ir": [0.09, -0.09, 0.05, -0.05]}, "with_spin_orbit": {"sizes_of_spin_moments_μB": {"Co": 2.07}}, "without_it_on_the_same_k_points": {"sizes_of_spin_moments_μB": {"Co": 2.08}}, "list_of_orders": [{"order": "the ground state's order (spins opposed in none of the Co–Co pairs at 2.67 Å, half at 4.58 Å and all at 4.62 Å)", "energy_meV_per_magnetic_atom": -32}, {"order": "spins opposed in none of the Co–Co pairs at 2.67 Å, none at 4.58 Å and all at 4.62 Å", "energy_meV_per_magnetic_atom": -22}, {"order": "spins opposed in none of the Co–Co pairs at 2.67 Å, all at 4.58 Å and all at 4.62 Å", "energy_meV_per_magnetic_atom": -7.0}, {"order": "parallel spins", "energy_meV_per_magnetic_atom": 0}, {"order": "spins opposed in all of the Co–Co pairs at 2.67 Å, half at 4.58 Å and none at 4.62 Å", "energy_meV_per_magnetic_atom": 66}]}, "ground_state": {"method": "r²SCAN", "program": "dft", "energy_above_hull_meV_per_atom": 41}, "notes_on_the_results": {"notes": ["By their coarse meshes of k-points, the list's energies can be several meV off.", "Spins are parallel out to 2.67 Å, and opposed in half of the Co–Co pairs at 4.59 Å and in all at 4.61 Å. The spins form (1 0 −1) layers 2.2 Å apart, two up and two down.", "This is the lowest state found from 11 collinear starts. The list's distances and energies, per Co, are from rougher runs with fewer k-points, on the structure relaxed from parallel spins. With the two compared states relaxed and with the full k-points, this state lies 37 meV per Co below parallel spins. The list leaves out further states, from +22 up."]}}